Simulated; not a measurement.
{"formula": "KYW2O8", "space_group": "C2/c", "property": "Seebeck coefficient against doping and temperature", "of": {"carriers": "electrons"}, "method": {"name": "Boltzmann equation at a constant relaxation time, on r²SCAN's bands with spin–orbit coupling", "program": "The DFT code and BoltzTraP2 26.3.1", "known_error": "In our only tests with gaps over 1 eV in r²SCAN, on three oxides and TiCoSb, whose gaps reach 2.2 eV, it fell short of all 14 measured coefficients, typically by a third."}, "notes": ["BoltzTraP2 interpolated the bands from 170 k-points that symmetry leaves distinct, and misses further points near the edges by about 1 meV.", "Each mass is that of one parabolic band with as many electrons and the same conductivity or Seebeck coefficient.", "The values without an axis are for grains of all orientations side by side. In so low a symmetry the axes are the conductivity's principal ones, which are found anew at each doping and temperature.", "While one sign of carrier conducts, the coefficient depends on how the relaxation time changes with energy, and not on its length. The second set of values has scattering in proportion to the density of states, which in doped crystals missed measurements by more, nearly always falling short, and sometimes had the wrong sign.", "Doping only moves the Fermi level in the static crystal's bands, which is crude at 10²¹ per cm³. Phonon drag and polarons are left out, and whether the crystal can be so doped or so heated isn't calculated.", "The remaining notes are on the crystal's structure and ground state.", "In a wide-gap oxide of Ti, V, Nb, Ta, Mo or W, the gap in r²SCAN is typically 0 to 15% below the measured edge of absorption, by our tests."], "caution": "Some of these results are doubtful; see the notes after them.", "values": {"net_doping_per_cm3": [1e+18, 1e+19, 1e+20, 1e+21], "seebeck_coefficient_microvolt_per_K": {"300 K": [-721, -523, -325, -131], "600 K": [-776, -577, -379, -180], "900 K": [-801, -603, -404, -204]}, "seebeck_coefficient_with_scattering_by_density_of_states_microvolt_per_K": {"300 K": [-696, -498, -303, -123], "600 K": [-765, -567, -369, -172], "900 K": [-791, -593, -394, -194]}, "seebeck_coefficient_by_axis_microvolt_per_K": {"best conducting": {"300 K": [-735, -537, -339, -147], "600 K": [-791, -593, -394, -194], "900 K": [-810, -611, -413, -210]}, "second": {"300 K": [-702, -504, -305, -100], "600 K": [-738, -540, -340, -136], "900 K": [-772, -574, -375, -177]}, "third": {"300 K": [-697, -499, -303, -127], "600 K": [-781, -583, -385, -194], "900 K": [-817, -619, -420, -223]}}, "conductivity_over_relaxation_time_1e18_per_ohm_m_s": {"300 K": [0.0066, 0.066, 0.66, 6.2], "600 K": [0.0058, 0.058, 0.58, 5.5], "900 K": [0.005, 0.05, 0.5, 4.7]}, "conductivity_over_relaxation_time_by_axis_1e18_per_ohm_m_s": {"best conducting": {"300 K": [0.011, 0.12, 1.2, 12], "600 K": [0.011, 0.11, 1.1, 11], "900 K": [0.011, 0.11, 1.0, 10]}, "second": {"300 K": [0.007, 0.07, 0.69, 5.8], "600 K": [0.0048, 0.048, 0.47, 4.0], "900 K": [0.0035, 0.035, 0.35, 3.0]}, "third": {"300 K": [0.0013, 0.013, 0.12, 1.0], "600 K": [0.001, 0.01, 0.1, 0.98], "900 K": [0.00095, 0.0095, 0.095, 0.92]}}, "fermi_level_above_the_conduction_band_bottom_eV": {"300 K": [-0.16, -0.1, -0.04, 0.04], "600 K": [-0.36, -0.24, -0.12, 0.01], "900 K": [-0.58, -0.4, -0.22, -0.03]}, "conductivity_mass_in_electron_masses": {"300 K": [4.3, 4.3, 4.3, 4.5], "600 K": [4.9, 4.9, 4.9, 5.1], "900 K": [5.6, 5.6, 5.7, 6.0]}, "seebeck_mass_in_electron_masses": {"300 K": [5.8, 5.8, 5.8, 5.1], "600 K": [4.5, 4.4, 4.4, 4.0], "900 K": [3.6, 3.6, 3.6, 3.3]}, "highest_power_factor_over_relaxation_time_1e10_W_per_m_K2_s": {"300 K": 11, "600 K": 18, "900 K": 20}, "doping_at_that_power_factor_per_cm3": {"300 K": 6e+20, "600 K": 1e+21, "900 K": 1e+21}, "seebeck_coefficient_at_that_power_factor_microvolt_per_K": {"300 K": -172, "600 K": -183, "900 K": -204}, "gap_of_these_bands_eV": 4.09}, "structure": {"cell": {"a": 10.662, "b": 10.365, "c": 7.551, "beta": 130.82}, "sites": [["K", "4e", 0, 0.2009, 0.25], ["Y", "4e", 0, 0.7722, 0.25], ["W", "8f", 0.1966, 0.5007, 0.736], ["O", "8f", 0.0236, 0.3919, 0.9707], ["O", "8f", 0.126, 0.0812, 0.6881], ["O", "8f", 0.1912, 0.4245, 0.4435], ["O", "8f", 0.2253, 0.1573, 0.126]], "relaxed_in": "r²SCAN", "starting_structure": "a calculated one from the Materials Project"}, "ground_state": {"method": "r²SCAN", "program": "dft", "energy_above_hull_meV_per_atom": 0, "magnetic_order": "none"}, "notes_on_the_results": {"notes": ["The bands have a gap of 4.09 eV, against a gap of 4.11 eV without spin–orbit coupling.", "Within 0.3 eV of their bottom, the conduction bands have minima at a point near k = (0, 0.5, 0) (2 valleys) and at the zone-boundary point k = (0, 1, 0) (one valley, 0.12 eV higher). Here k is in the reciprocal axes of the conventional cell. Valleys with a barrier of under 15 meV between them count as one.", "The highest power factor is sought among the dopings of 10¹⁷ to 10²¹ per cm³ that give the coefficient the carriers' own sign, and leave the Fermi level within 0.5 eV of the gap. At 900 K it is still rising at one of those limits.", "The remaining notes are on the crystal's structure and ground state.", "Learned potentials relaxed some other structures of this formula and put them higher, and DFT didn't calculate them, so one may still be lower."]}, "run_times": {"this_property": ["r²SCAN+SOC single point with band energies, 2 runs (24 atoms, 3×3×3 k-mesh): 21 s (bands at 39 k-points) and 79 s (bands at 155 k-points) on 16 vCPUs (AMD EPYC).", "BoltzTraP2, band interpolation and Boltzmann transport (24 atoms, 27 bands, 170 irreducible k-points): 6 s on 4 vCPUs (AMD EPYC).", "BoltzTraP2, band interpolation and search for valleys (24 atoms, 27 bands, 170 irreducible k-points): 2 s on 4 vCPUs (AMD EPYC).", "Together these used 27 vCPU-minutes."]}}